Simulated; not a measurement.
{"formula": "CuIrAsO6", "space_group": "C2/c", "property": "magnetic ground state among collinear orders", "method": {"name": "r²SCAN+U (U = 3 eV on Cu)", "program": "dft", "known_error": "It can choose the wrong order, or give one to a crystal that really has none, and on three antiferromagnets of divalent Cu in our tests, r²SCAN with a U made the strongest coupling 1.3 to 1.9 times the measured one. Its competing phases and elements may have used one too. Put on one zero, their energies agreed within 0.13 meV per atom in nine of ten, but about one magnetic run in fifty ended in another state."}, "notes": ["The moments are spins alone, and a site's is that within a sphere whose radius is about 0.4 of its atom's shortest bond. That holds only a third to three quarters of a 4d or 5d ion's spin.", "A label such as O2 counts that element's sites, in the structure's order.", "The values with spin–orbit coupling rest on a further run, with no atom moved and the spins started along c. All the others leave it out.", "The magnetic orders were compared without spin–orbit coupling, which is strong on Ir, and can change which is lowest.", "Where Cu is beyond divalent, the gap and the moments can be false: r²SCAN with a U gave both to LaCuO₃, whose films are paramagnetic metals (Wang et al., arXiv:2504.07369, 2025).", "With a U, an order of the d orbitals can distort a crystal far more than it really does."], "caution": "Some of these results are doubtful; see the notes after them.", "structure": {"cell": {"a": 4.849, "b": 8.859, "c": 8.796, "beta": 91.68}, "sites": [["Cu", "4a", 0, 0, 0], ["Ir", "4e", 0, 0.3139, 0.25], ["As", "4e", 0, 0.6387, 0.25], ["O", "8f", 0.15, 0.486, 0.3668], ["O", "8f", 0.1732, 0.2088, 0.8613], ["O", "8f", 0.1922, 0.1493, 0.3672]], "relaxed_in": "r²SCAN+U (U = 3 eV on Cu)", "starting_structure": "a calculated one from the Alexandria database"}, "values": {"magnetic_order": "antiferromagnetic", "kind_of_order_is_decided_in_this_method": true, "net_moment_μB_per_formula_unit": 0.0, "site_moments_μB": {"Cu": [0.74, -0.74], "Ir": [0.66, -0.66], "O2": [0.2, -0.2], "O3": [0.06, -0.06], "O1": [0.06, -0.06, 0.04, -0.04]}, "with_spin_orbit": {"sizes_of_spin_moments_μB": {"Cu": 0.73, "Ir": 0.6, "O": {"from": 0.03, "to": 0.19}}}, "without_it_on_the_same_k_points": {"sizes_of_spin_moments_μB": {"Cu": 0.74, "Ir": 0.66, "O": {"from": 0.04, "to": 0.21}}}, "list_of_orders": [{"order": "the ground state's order (spins opposed in half of the Cu–Ir pairs at 3.54 Å, all at 3.63 Å and all of the Cu–Cu pairs at 4.40 Å)", "energy_meV_per_magnetic_atom": -11.2}, {"order": "spins opposed in half of the Cu–Ir pairs at 3.54 Å, half at 3.63 Å and all of the Cu–Cu pairs at 4.40 Å", "energy_meV_per_magnetic_atom": -6.6}, {"order": "spins opposed in half of the Cu–Ir pairs at 3.54 Å, half at 3.63 Å and none of the Cu–Cu pairs at 4.40 Å", "energy_meV_per_magnetic_atom": -4.1}, {"order": "Cu opposed to Ir (spins opposed in all of the Cu–Ir pairs at 3.54 Å, all at 3.63 Å and none of the Cu–Cu pairs at 4.40 Å)", "energy_meV_per_magnetic_atom": -1.8}, {"order": "parallel spins", "energy_meV_per_magnetic_atom": 0}]}, "ground_state": {"method": "r²SCAN+U", "program": "dft", "energy_above_hull_meV_per_atom": 73}, "notes_on_the_results": {"notes": ["By their coarse meshes of k-points, the list's energies can be several meV off.", "The crystal's relaxation began in space group P-31c with 18 atoms in the primitive cell, and didn't keep that symmetry.", "Spins are opposed in half of the Cu–Ir pairs at 3.55 Å and in all at 3.62 Å.", "This is the lowest state found from 12 collinear starts. The list's distances and energies, per Cu or Ir atom, are from rougher runs with fewer k-points, on the structure relaxed from parallel spins. With the two compared states relaxed and with the full k-points, this state lies 18.1 meV per Cu or Ir atom below parallel spins. The list leaves out further states, from −2.8 up. In the list, the states at −6.6, −4.1, −1.8 and 0 are metals.", "The electrons with a U may settle in several states, and this is the lowest that a search found in this cell. The orbitals with a U have less symmetry than the starting structure, and the atoms were free to follow. A run that starts from free atoms' orbitals, with high parallel spins, ends instead in a metal. That lies 13 meV per atom above the lowest state that a search of the orbitals finds, with both on a starting guess that a learned potential had relaxed and DFT hadn't.", "The ground state's band edges weren't searched for again with spin–orbit coupling, so its gap with that may be too wide.", "The crystal has moments on Ir, which has no U, and in our tests on such compounds the gap in r²SCAN+U was typically a third of HSE06's."]}}